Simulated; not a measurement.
{"formula": "Hf2Ru3Ir3", "space_group": "Pmmm", "property": "relaxed structure and formation energy", "method": {"name": "r²SCAN", "program": "dft", "known_error": "On alloys and other crystals with few anions or none in our tests, it missed measured formation enthalpies by 0.05 eV per atom and volumes by 1.5% on average. Its competing phases and elements may have used any of our builds. Put on one zero, their energies agreed within 0.13 meV per atom in nine of ten, but about one magnetic run in fifty ended in another state."}, "notes": ["A learned potential took the relaxation's first steps, and DFT finished it. No distortion of lower symmetry was looked for, except any that an order of spins or orbitals brings, so the crystal may be unstable against one.", "The values with spin–orbit coupling rest on a further run, with no atom moved. All the others leave it out.", "The hull is built from a list of measured and predicted phases of these elements, in the same method. Most of those were relaxed by a learned potential and then loosely by DFT, which in a few left the potential's cell as it was.", "In our tests the cohesive energies of 22 transition metals missed by 0.4 eV per atom on average, and a compound carries its elements' errors in proportion.", "The states at the Fermi level are averaged over about 0.1 eV.", "A label such as Ru1 counts that element's sites, in the structure's order.", "The formation energy is relative to hcp Hf, hcp Ru and fcc Ir.", "Our list of phases has no other structure of this formula, so none was compared."], "values": {"formation_energy_eV_per_atom": -0.537, "energy_above_hull_meV_per_atom": 103, "cohesive_energy_eV_per_atom": 7.16, "band_gap_eV": 0.0, "states_at_fermi_level_per_eV_per_atom": 1.07, "unenhanced_sommerfeld_coefficient_mJ_per_K2_per_mol_of_atoms": 2.51, "density_g_per_cm3": 16.87, "volume_Å3_per_atom": 15.22, "magnetic_order": "none", "formation_energy_with_spin_orbit_eV_per_atom": -0.543, "band_gap_with_spin_orbit_eV": 0.0, "states_at_fermi_level_with_spin_orbit_per_eV_per_atom": 1.04, "dimensions_of_bonding": 3, "is_polar": false, "nearest_neighbours_Å": {"Hf–Ir": 2.78, "Ru–Ir": 2.78, "Ru–Ru": 2.78}, "neighbours": {"Hf": "6 Ir at 2.78 Å and 6 Ru (2 at 2.78 and 4 at 2.79 Å) [cuboctahedron]", "Ru1": "4 Ru at 2.78 Å, 4 Ir at 2.78 Å and 4 Hf at 2.79 Å [cuboctahedron]", "Ru2": "4 Ru at 2.78 Å, 4 Ir at 2.78 Å and 4 Hf at 2.79 Å [cuboctahedron]", "Ru3": "8 Ir (4 at 2.78 and 4 at 2.79 Å) and 4 Hf at 2.78 Å [cuboctahedron]", "Ir1": "4 Ru at 2.78 Å, 4 Hf at 2.78 Å and 4 Ir at 2.79 Å [cuboctahedron]", "Ir2": "4 Hf at 2.78 Å, 6 Ru (4 at 2.78 and 2 at 2.79 Å) and 2 Ir at 2.79 Å [cuboctahedron]"}, "shortest_distances_of_other_pairs_Å": {"Hf–Hf": 3.93}, "lowest_mixture_of_other_formulas": [{"formula": "HfIr3", "space_group": "Pm-3m", "share_of_atoms": 0.5, "formation_energy_eV_per_atom": -0.848, "structure_is_from": "the Materials Project"}, {"formula": "HfRu", "space_group": "Pm-3m", "share_of_atoms": 0.25, "formation_energy_eV_per_atom": -0.864, "structure_is_from": "the Materials Project"}, {"formula": "Ru", "share_of_atoms": 0.25}], "energy_above_that_mixture_meV_per_atom": 103}, "structure": {"cell": {"a": 3.925, "b": 3.926, "c": 7.899}, "sites": [["Hf", "2q", 0, 0, 0.2505], ["Ru", "1b", 0.5, 0, 0], ["Ru", "1e", 0, 0.5, 0], ["Ru", "1g", 0, 0.5, 0.5], ["Ir", "1d", 0.5, 0, 0.5], ["Ir", "2t", 0.5, 0.5, 0.2497]], "relaxed_in": "r²SCAN", "before_relaxation": {"source": "a calculated one from the Alexandria database", "space_group": "Pmmm", "cell": {"a": 3.938, "b": 3.952, "c": 7.974}, "sites": [["Hf", "2q", 0, 0, 0.2509], ["Ru", "1b", 0.5, 0, 0], ["Ru", "1e", 0, 0.5, 0], ["Ru", "1g", 0, 0.5, 0.5], ["Ir", "1d", 0.5, 0, 0.5], ["Ir", "2t", 0.5, 0.5, 0.2498]]}}, "notes_on_the_results": {"notes": ["No lower state came from starting with parallel or opposed spins. The first, coarse run had moments, which died in the relaxation."]}, "run_times": {"relaxation_and_ground_state": ["The learned potential PET-MAD, first guess at the structure, which DFT may not use (8 atoms): 18 s on 4 vCPUs (AMD EPYC).", "r²SCAN single point, 20 runs (8 atoms): from 7 s (300 k-points, light settings) to 36 s (294 k-points, spin-polarised, light settings) on 4 vCPUs, summing to 7.3 min.", "r²SCAN single point, 2 runs (16 atoms, spin-polarised, light settings): 13 s (150 k-points) and 14 s (160 k-points) on 16 vCPUs (AMD EPYC).", "r²SCAN relaxation, 3 runs (8 atoms, 4 steps): from 8 s to 22 s (both of those: 294 k-points, spin-polarised) on 16 vCPUs, summing to 45 s.", "r²SCAN single point with band energies (8 atoms, 392 k-points, bands at 324 k-points): 7 s on 16 vCPUs (AMD EPYC).", "r²SCAN single point with density of states (8 atoms, 144 k-points, 1,152-point k-mesh for the density of states): 21 s on 4 vCPUs (Intel Xeon).", "r²SCAN+SOC single point with density of states (8 atoms, 144 k-points, 1,152-point k-mesh for the density of states): 31 s on 16 vCPUs (Intel Xeon).", "Together these used 61 vCPU-minutes."]}}